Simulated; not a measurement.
{"series": "Capture at the levels of N_i in crystalline InGaZnO₄, with Ga and Zn ordered in rows", "what_changes": "the charge", "about": "These values are gathered from the members' own records, and the series may have further members that aren't given here. A pair of members is compared in the methods that have both. The methods disagree on it if two put it in opposite orders, each by more than any stated margin, and it's otherwise too close to tell if one is within that margin. Signs are counted likewise. A percentage is null where the mean size is within the margin. Agreement between methods doesn't show that they're right.", "quantities": [{"quantity": "the level above the valence band, in eV", "methods_and_checks": ["DFT, in supercells of 120 to 224 sites, with the screened hybrid HSE06, r²SCAN with 1/ε∞ of exact exchange (DD-r²SCAN), the middle-range hybrid HISS and plain r²SCAN. Each has its own band edges and its own curves, along the line between the two charges' minima. A small v is a vacancy. HSE06's levels passed their lab check, missing 55 measured ones, mostly in Si, Ge and GaN, by 0.13 eV on average (10% of the gap), while HISS's and r²SCAN's failed it. HSE06's differences within a host missed by 0.14 eV, nearly their own mean size, its only three in oxides were about 0.4 eV too shallow, and no gate oxide or silicon nitride was checked."], "members": [{"member": "(+5/+4)", "note": "+4 is never the stable charge. Its own record has further notes. It's outside the gap in r²SCAN.", "HSE06": 0.27, "DD-r²SCAN": 0.7, "HISS": 0.75}, {"member": "(+3/+2)", "note": "Its own record has further notes.", "HSE06": 0.94, "DD-r²SCAN": 1.32, "HISS": 1.36, "r²SCAN": 0.02}, {"member": "(+1/0)", "note": "+1 is never the stable charge. Its own record has further notes.", "HSE06": 1.84, "DD-r²SCAN": 2.44, "HISS": 2.36, "r²SCAN": 0.94}], "agreement": {"margin": 0.03, "all methods": {"on_each_member's_sign": {"disagree": 0}, "on_each_pair's_order": {"disagree": 0}}, "DD-r²SCAN against HSE06": {"on_each_member's_sign": {"disagree": 0}, "on_each_pair's_order": {"disagree": 0}, "mean_difference": 0.47, "mean_absolute_difference_as_percent_of_the_mean_size": 46.2, "mean_absolute_difference_in_changes_between_members_as_percent_of_their_mean_size": 14.0}, "HISS against HSE06": {"on_each_member's_sign": {"disagree": 0}, "on_each_pair's_order": {"disagree": 0}, "mean_difference": 0.473, "mean_absolute_difference_as_percent_of_the_mean_size": 46.6, "mean_absolute_difference_in_changes_between_members_as_percent_of_their_mean_size": 6.4}, "r²SCAN against HSE06": {"on_each_member's_sign": {"disagree": 0}, "on_each_pair's_order": {"disagree": 0}, "mean_difference": -0.91, "mean_absolute_difference_as_percent_of_the_mean_size": 65.5, "mean_absolute_difference_in_changes_between_members_as_percent_of_their_mean_size": 2.2}}}, {"quantity": "the mean of the two charges' relaxation energies, in eV", "methods_and_checks": ["DFT, in supercells of 120 to 224 sites, with the screened hybrid HSE06, r²SCAN with 1/ε∞ of exact exchange (DD-r²SCAN), the middle-range hybrid HISS and plain r²SCAN. Each has its own band edges and its own curves, along the line between the two charges' minima. A small v is a vacancy. These missed their lab check: 20 in HSE06, mostly in GaN, were too large by 0.17 eV on average (53% of their mean), as an offset and not a factor, though changes within a host were good to 28%."], "members": [{"member": "(+5/+4)", "note": "+4 is never the stable charge. Its own record has further notes.", "HSE06": 1.65, "DD-r²SCAN": 1.76, "HISS": 1.81}, {"member": "(+3/+2)", "note": "Its own record has further notes.", "HSE06": 1.43, "DD-r²SCAN": 1.52, "HISS": 1.59, "r²SCAN": 1.12}, {"member": "(+1/0)", "note": "+1 is never the stable charge. Its own record has further notes.", "HSE06": 1.34, "DD-r²SCAN": 1.45, "HISS": 1.53, "r²SCAN": 1.12}], "agreement": {"margin": 0.03, "all methods": {"on_each_member's_sign": {"disagree": 0}, "on_each_pair's_order": {"disagree": 0}}, "DD-r²SCAN against HSE06": {"on_each_member's_sign": {"disagree": 0}, "on_each_pair's_order": {"disagree": 0}, "mean_difference": 0.103, "mean_absolute_difference_as_percent_of_the_mean_size": 7.0, "mean_absolute_difference_in_changes_between_members_as_percent_of_their_mean_size": 6.5}, "HISS against HSE06": {"on_each_member's_sign": {"disagree": 0}, "on_each_pair's_order": {"disagree": 0}, "mean_absolute_difference_as_percent_of_the_mean_size": 11.5, "mean_absolute_difference_in_changes_between_members_as_percent_of_their_mean_size": 9.7}, "r²SCAN against HSE06": {"on_each_member's_sign": {"disagree": 0}, "on_each_pair's_order": {"agree": 0, "disagree": 0}, "mean_difference": -0.265, "mean_absolute_difference_as_percent_of_the_mean_size": 19.1, "mean_absolute_difference_in_changes_between_members_as_percent_of_their_mean_size": 100.0}}}, {"quantity": "the classical barrier to capturing an electron, in eV, where the level is in the gap and the curves give one under 2.5", "methods_and_checks": ["DFT, in supercells of 120 to 224 sites, with the screened hybrid HSE06, r²SCAN with 1/ε∞ of exact exchange (DD-r²SCAN), the middle-range hybrid HISS and plain r²SCAN. Each has its own band edges and its own curves, along the line between the two charges' minima. A small v is a vacancy. These missed their lab check: half of 16 in HSE06 were 0.12 to 2.3 eV where the measured activation energy is under 0.09, so a high one doesn't show that the real capture is slow."], "members": [{"member": "(+5/+4)", "note": "+4 is never the stable charge. Its own record has further notes. HSE06's is 0.4 to 0.6, by where the extension begins."}, {"member": "(+3/+2)", "note": "Its own record has further notes. HSE06's, DD-r²SCAN's and r²SCAN's rest on an extended curve.", "HSE06": 0.06, "r²SCAN": 0.05}, {"member": "(+1/0)", "note": "+1 is never the stable charge. Its own record has further notes. DD-r²SCAN's rests on an extended curve.", "HSE06": 0.01, "DD-r²SCAN": 0.0, "HISS": 0.0, "r²SCAN": 0.03}]}, {"quantity": "the classical barrier to capturing a hole, in eV, where the level is in the gap and the curves give one under 2.5", "methods_and_checks": ["DFT, in supercells of 120 to 224 sites, with the screened hybrid HSE06, r²SCAN with 1/ε∞ of exact exchange (DD-r²SCAN), the middle-range hybrid HISS and plain r²SCAN. Each has its own band edges and its own curves, along the line between the two charges' minima. A small v is a vacancy. These missed their lab check: half of 16 in HSE06 were 0.12 to 2.3 eV where the measured activation energy is under 0.09, so a high one doesn't show that the real capture is slow."], "members": [{"member": "(+5/+4)", "note": "+4 is never the stable charge. Its own record has further notes."}, {"member": "(+3/+2)", "note": "Its own record has further notes.", "HSE06": 0.04, "DD-r²SCAN": 0.0, "HISS": 0.01}, {"member": "(+1/0)", "note": "+1 is never the stable charge. Its own record has further notes. DD-r²SCAN's rests on an extended curve.", "HSE06": 0.09, "r²SCAN": 0.0}]}]}